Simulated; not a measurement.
{"material": "amorphous Si₀.₉Ta₀.₁O₁.₄₉N₀.₃₇ on GaN", "family": "amorphous insulators on GaN and silicon carbide", "design": {"channel": "GaN", "host": "Si", "guest": "Ta", "share": 0.1, "nitrogen": 0.2}, "what": "one cell of amorphous Si₀.₉Ta₀.₁O₁.₄₉N₀.₃₇", "formula": "Ta4N14O61Si36", "method": "Quenched from the melt with the learned potential PET-MAD, which also gave the vibrations, and relaxed with its cell in r²SCAN (our DFT code). The gap with vibrations is from one snapshot, so its difference from the gap at rest is noisy. A gap is at Γ. It passes over one filled level for every 20 anions, and up to as many empty ones that are spread over fewer than ten atoms. The optical permittivity is from r²SCAN in VASP.", "check_against_measurements": {"summary": "Barriers for holes were compared with 18 photoemission values from three groups, mostly of simple oxides on GaN. A change of insulator within one group's values was 0.63 eV off, against 1.03 eV for predicting no change, but among the metal oxides alone it was hardly better than predicting no change. Barriers for electrons failed the same check (1.6 eV off, no better than no change), and oxynitrides, the interface's own dipole and the other properties are unchecked.", "properties": {"barrier for holes": {"bar": "missed, with an error in a change of 0.63 eV, where 0.5 was allowed and predicting no change gives 1.03", "least_change_taken_as_resolved": "0.65 eV"}}, "failed": {"barrier for electrons": "an error in a change of 1.63 eV, against a bar of 0.50 and 1.60 for predicting no change"}}, "known_limit": "Against 12 measured cases on GaN and SiC, ten of this method's conduction edges were within about 0.8 eV, as often high as low. MgO's was about 3 eV too low, and that of an oxide of Al and Ti 1.5 eV too high. So a change in the barrier for electrons between insulators was no better than predicting none.", "caveats": ["By our own rule, a cell is partly crystallised if its cations' strongest Bragg peak is over half a perfect crystal's. Glassy ones have 0.15 to 0.4 of it, and some lie between.", "The hybrid's gaps of these glasses can miss those of real films by about 2 eV either way. Silica's is 9.9 eV against a measured 8.9 (Afanas'ev and Stesmans, 2000), and MgO's barriers on GaN are 2.3 eV for holes and 0.1 for electrons, against a measured 1.2 and 2.8 (Supardan and colleagues, 2019)."], "quench_ps": 13.8, "partly_crystallised": false, "density_g_cm3": 3.003, "optical_permittivity_zz": 2.558, "gap_ev": {"r2scan": 3.685, "hse06": 4.682, "dielectric_dependent_pbe0": 6.712, "dielectric_dependent_pbe0_with_vibrations": 6.324}, "cations": {"Si": {"anions_around": 4.0, "median_bond_angstrom": 1.633}, "Ta": {"anions_around": 5.75, "median_bond_angstrom": 1.95}}, "largest_force_left_ev_angstrom": 0.053, "structure_from_learned_potential": {"lattice_angstrom": [[11.712, 0.0, 0.0], [0.0, 11.712, 0.0], [0.0, 0.0, 11.712]], "sites_fractional": [["O", 0.4987, 0.3203, 0.1417], ["O", 0.9056, 0.1485, 0.0891], ["O", 0.5748, 0.319, 0.676], ["O", 0.6952, 0.3418, 0.4397], ["Si", 0.434, 0.5671, 0.3848], ["O", 0.2007, 0.1484, 0.8533], ["O", 0.2135, 0.0678, 0.6621], ["Si", 0.9301, 0.7633, 0.2516], ["Si", 0.6943, 0.4648, 0.9654], ["Si", 0.6615, 0.836, 0.6817], ["N", 0.0507, 0.2672, 0.6892], ["Si", 0.4634, 0.0079, 0.651], ["Si", 0.1254, 0.8951, 0.1353], ["O", 0.5935, 0.6937, 0.1873], ["Si", 0.4333, 0.1007, 0.4214], ["O", 0.9183, 0.61, 0.5688], ["Si", 0.8579, 0.5575, 0.678], ["Si", 0.8857, 0.6414, 0.0324], ["Si", 0.9165, 0.1125, 0.3783], ["Si", 0.999, 0.7043, 0.5058], ["O", 0.2035, 0.8505, 0.7125], ["N", 0.475, 0.1233, 0.5649], ["O", 0.6769, 0.4977, 0.2493], ["O", 0.8277, 0.1558, 0.4834], ["Si", 0.2323, 0.5873, 0.563], ["Si", 0.1031, 0.3595, 0.5777], ["O", 0.411, 0.3373, 0.5281], ["N", 0.7921, 0.0455, 0.3158], ["O", 0.9172, 0.6521, 0.1665], ["N", 0.0964, 0.0065, 0.0619], ["O", 0.5921, 0.5278, 0.0386], ["Si", 0.1789, 0.0275, 0.3834], ["O", 0.7407, 0.4909, 0.6234], ["O", 0.5489, 0.528, 0.4723], ["O", 0.0007, 0.6647, 0.9582], ["O", 0.2089, 0.6827, 0.8709], ["Si", 0.5749, 0.5588, 0.1729], ["Si", 0.4715, 0.9146, 0.8353], ["N", 0.3115, 0.6537, 0.6558], ["O", 0.4351, 0.9751, 0.3611], ["O", 0.4248, 0.0279, 0.1396], ["N", 0.4026, 0.0344, 0.7852], ["O", 0.1288, 0.6615, 0.5001], ["O", 0.172, 0.7785, 0.0699], ["Si", 0.9616, 0.38, 0.2893], ["O", 0.9864, 0.8184, 0.5828], ["O", 0.4202, 0.8206, 0.2116], ["O", 0.7774, 0.8867, 0.6233], ["N", 0.0493, 0.0728, 0.3746], ["N", 0.3096, 0.5216, 0.4464], ["O", 0.185, 0.9282, 0.4832], ["Ta", 0.0649, 0.1211, 0.7589], ["Si", 0.6138, 0.2589, 0.0945], ["O", 0.5741, 0.1454, 0.0269], ["O", 0.2323, 0.9517, 0.2531], ["Ta", 0.1151, 0.394, 0.1152], ["O", 0.5456, 0.1622, 0.361], ["O", 0.0405, 0.8407, 0.2285], ["O", 0.8079, 0.7467, 0.9848], ["O", 0.7936, 0.2887, 0.6971], ["Si", 0.3938, 0.3852, 0.2044], ["Si", 0.3083, 0.374, 0.4439], ["O", 0.6288, 0.8667, 0.3258], ["Si", 0.8145, 0.7614, 0.8487], ["O", 0.3755, 0.9248, 0.5837], ["O", 0.1046, 0.2473, 0.0473], ["N", 0.7149, 0.2436, 0.1969], ["O", 0.1433, 0.5408, 0.048], ["O", 0.3943, 0.8009, 0.8265], ["N", 0.5646, 0.9328, 0.7163], ["O", 0.6769, 0.4546, 0.8273], ["O", 0.1909, 0.3106, 0.4847], ["O", 0.9436, 0.7217, 0.3814], ["Si", 0.5452, 0.017, 0.0672], ["Si", 0.0315, 0.1251, 0.0307], ["Si", 0.2821, 0.7383, 0.7631], ["Si", 0.1372, 0.6693, 0.9872], ["N", 0.484, 0.7064, 0.3973], ["O", 0.525, 0.9332, 0.9598], ["Si", 0.8598, 0.2527, 0.165], ["Si", 0.9203, 0.334, 0.6656], ["O", 0.6855, 0.3324, 0.001], ["Si", 0.9104, 0.8945, 0.6674], ["O", 0.8192, 0.8369, 0.2219], ["Si", 0.5333, 0.7775, 0.2805], ["O", 0.9721, 0.0185, 0.6732], ["O", 0.9676, 0.369, 0.5362], ["O", 0.9861, 0.1273, 0.8936], ["Si", 0.2396, 0.9324, 0.6086], ["Ta", 0.7339, 0.4907, 0.3971], ["O", 0.3617, 0.2471, 0.7236], ["Si", 0.375, 0.947, 0.2395], ["O", 0.8132, 0.5274, 0.9982], ["N", 0.9011, 0.247, 0.3086], ["O", 0.2918, 0.1159, 0.4049], ["O", 0.0998, 0.4041, 0.2823], ["O", 0.8869, 0.4768, 0.3572], ["O", 0.9276, 0.4537, 0.7364], ["O", 0.8369, 0.6447, 0.7782], ["Si", 0.4608, 0.2585, 0.6254], ["O", 0.7181, 0.6492, 0.4371], ["O", 0.6868, 0.7909, 0.8096], ["O", 0.2802, 0.3825, 0.1281], ["Si", 0.6905, 0.3851, 0.7078], ["Si", 0.728, 0.9347, 0.2513], ["Si", 0.3024, 0.1294, 0.766], ["O", 0.1594, 0.4768, 0.6192], ["O", 0.6525, 0.9702, 0.1389], ["O", 0.6055, 0.7334, 0.6068], ["Ta", 0.709, 0.1922, 0.3626], ["O", 0.353, 0.3263, 0.3227], ["N", 0.4508, 0.5176, 0.2442], ["N", 0.9391, 0.3779, 0.1419], ["O", 0.9061, 0.853, 0.8006], ["Si", 0.5906, 0.6663, 0.4899]]}, "structure_after_r2scan": {"lattice_angstrom": [[11.494, -0.47, 0.062], [-0.47, 11.94, -0.262], [0.062, -0.262, 11.737]], "sites_fractional": [["O", 0.4955, 0.3061, 0.1469], ["O", 0.9066, 0.1438, 0.0873], ["O", 0.5661, 0.3291, 0.6651], ["O", 0.7027, 0.3529, 0.432], ["Si", 0.4368, 0.5551, 0.392], ["O", 0.2036, 0.1521, 0.8525], ["O", 0.214, 0.0596, 0.6653], ["Si", 0.9256, 0.7678, 0.2561], ["Si", 0.6872, 0.4603, 0.9711], ["Si", 0.6614, 0.8384, 0.6849], ["N", 0.0397, 0.2721, 0.6982], ["Si", 0.4704, 0.0112, 0.647], ["Si", 0.1272, 0.9053, 0.1308], ["O", 0.5893, 0.6925, 0.195], ["Si", 0.4333, 0.1009, 0.421], ["O", 0.9171, 0.6029, 0.5627], ["Si", 0.8599, 0.5603, 0.6797], ["Si", 0.8814, 0.6468, 0.0313], ["Si", 0.9171, 0.1202, 0.3765], ["Si", 0.005, 0.699, 0.5032], ["O", 0.1985, 0.8434, 0.703], ["N", 0.4793, 0.1236, 0.5623], ["O", 0.6894, 0.5098, 0.2547], ["O", 0.8269, 0.1689, 0.4802], ["Si", 0.2318, 0.581, 0.5606], ["Si", 0.0932, 0.3553, 0.5814], ["O", 0.401, 0.3178, 0.5127], ["N", 0.7906, 0.0541, 0.3109], ["O", 0.9026, 0.6594, 0.167], ["N", 0.101, 0.0153, 0.063], ["O", 0.59, 0.5202, 0.0498], ["Si", 0.1738, 0.0266, 0.3853], ["O", 0.7383, 0.4902, 0.6302], ["O", 0.5501, 0.5249, 0.4783], ["O", 0.002, 0.6679, 0.9624], ["O", 0.2051, 0.6872, 0.8635], ["Si", 0.5809, 0.5577, 0.1836], ["Si", 0.4746, 0.9253, 0.8289], ["N", 0.3142, 0.6559, 0.6509], ["O", 0.4289, 0.975, 0.3641], ["O", 0.4305, 0.0006, 0.1396], ["N", 0.4126, 0.0432, 0.7837], ["O", 0.1319, 0.652, 0.4969], ["O", 0.1781, 0.7924, 0.0647], ["Si", 0.9726, 0.387, 0.2828], ["O", 0.992, 0.8093, 0.5866], ["O", 0.4061, 0.8042, 0.2299], ["O", 0.7833, 0.8806, 0.6226], ["N", 0.0457, 0.0716, 0.3789], ["N", 0.3075, 0.5064, 0.4501], ["O", 0.1794, 0.9277, 0.4789], ["Ta", 0.0653, 0.127, 0.7575], ["Si", 0.6139, 0.2545, 0.0994], ["O", 0.5796, 0.1343, 0.0366], ["O", 0.2295, 0.9512, 0.2503], ["Ta", 0.1235, 0.4027, 0.1025], ["O", 0.5461, 0.1659, 0.357], ["O", 0.0337, 0.849, 0.218], ["O", 0.8079, 0.746, 0.983], ["O", 0.7812, 0.2962, 0.7115], ["Si", 0.3926, 0.3767, 0.2022], ["Si", 0.2969, 0.3612, 0.4377], ["O", 0.6176, 0.8742, 0.3299], ["Si", 0.8129, 0.7672, 0.8488], ["O", 0.374, 0.9254, 0.5817], ["O", 0.105, 0.2533, 0.0373], ["N", 0.72, 0.2455, 0.1968], ["O", 0.1512, 0.5521, 0.0426], ["O", 0.3889, 0.8136, 0.8197], ["N", 0.5697, 0.9383, 0.7091], ["O", 0.6621, 0.4543, 0.8351], ["O", 0.1726, 0.3027, 0.4828], ["O", 0.9554, 0.7225, 0.3792], ["Si", 0.554, 0.0054, 0.0685], ["Si", 0.0346, 0.1243, 0.0281], ["Si", 0.2782, 0.7421, 0.7546], ["Si", 0.1413, 0.6767, 0.9851], ["N", 0.4877, 0.6954, 0.4055], ["O", 0.5345, 0.9337, 0.9507], ["Si", 0.8668, 0.2496, 0.1623], ["Si", 0.9134, 0.3406, 0.6797], ["O", 0.6792, 0.3306, 0.003], ["Si", 0.9174, 0.8891, 0.6672], ["O", 0.813, 0.8361, 0.2466], ["Si", 0.5255, 0.771, 0.2903], ["O", 0.9782, 0.016, 0.6667], ["O", 0.9561, 0.3672, 0.5474], ["O", 0.9851, 0.1157, 0.8911], ["Si", 0.2355, 0.9285, 0.6044], ["Ta", 0.7502, 0.5007, 0.4001], ["O", 0.358, 0.2444, 0.7172], ["Si", 0.3729, 0.9322, 0.2435], ["O", 0.8119, 0.5273, 0.9967], ["N", 0.9146, 0.2509, 0.305], ["O", 0.292, 0.1163, 0.4077], ["O", 0.1137, 0.4186, 0.2695], ["O", 0.9042, 0.4823, 0.3549], ["O", 0.9267, 0.4665, 0.7432], ["O", 0.8327, 0.6537, 0.773], ["Si", 0.454, 0.257, 0.6156], ["O", 0.7259, 0.654, 0.4469], ["O", 0.687, 0.8022, 0.8129], ["O", 0.2891, 0.3897, 0.1139], ["Si", 0.683, 0.3902, 0.7136], ["Si", 0.7257, 0.9348, 0.2549], ["Si", 0.3072, 0.1261, 0.7668], ["O", 0.1558, 0.4742, 0.6208], ["O", 0.6587, 0.9572, 0.1358], ["O", 0.6013, 0.7284, 0.6167], ["Ta", 0.7138, 0.2011, 0.3609], ["O", 0.3304, 0.3174, 0.3107], ["N", 0.4575, 0.5042, 0.2533], ["N", 0.9448, 0.377, 0.1377], ["O", 0.9131, 0.8576, 0.8016], ["Si", 0.594, 0.6623, 0.4967]]}, "run_times": ["r²SCAN and HSE06 on the channel's crystal in our DFT code (4 atoms): 11 s on 16 vCPUs (Intel Xeon).", "melt, quench and vibrations of the glass with PET-MAD, 6 runs (115 atoms): 1,166 to 3,035 s each on 4 vCPUs (AMD EPYC, Intel Xeon).", "r²SCAN relaxation of the glass in our DFT code, 6 runs (115 atoms): 168 to 322 s each on 16 vCPUs (Intel Xeon).", "levels of the glass in our DFT code, once with HSE06 and twice with dielectric-dependent PBE0, 6 runs (115 atoms): 246 to 887 s each on 16 vCPUs (Intel Xeon).", "melt and quench of the insulator on the channel with PET-MAD, 10 runs (299 atoms): 1,295 to 3,279 s each on 16 vCPUs (AMD EPYC).", "r²SCAN relaxation of the stack in our DFT code, 10 runs (389 atoms): 381 to 1,177 s each on 16 vCPUs (Intel Xeon)."]}